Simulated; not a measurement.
{"material": "amorphous ZrSiO₄", "defect": "As in place of Si", "method": "These results are calculated by density functional theory, in the hybrid HSE06 unless a key names another functional. The film is modelled by 6 periodic cells, with no surface, which were chosen from 8 for a low energy, a wide gap and few dangling bonds. First the learned potential PET-MAD-S 1.6 quenched them from the melt at about 70 K/ps, with springs to keep hot anions from pairing. r²SCAN then aged each by keeping whichever of over 100 local disturbances lowered it, and r²SCAN+rVV10 relaxed it to zero stress. Plain r²SCAN then relaxed its atoms once more. Each site is a random Si atom of a cell. The film only relaxes about the defect, and isn't melted or annealed with it, so an impurity that was there during growth may be bonded otherwise. Our plane-wave PAW DFT code relaxed each charge at fixed volume and spin, first in r²SCAN (500 eV) from distorted starts and from the neighbouring charges' structures, and then in HSE06 (450 eV) from the best of those, at Γ. Spin–orbit coupling and zero-point motion are left out. Charged cells have Kumagai and Oba's correction, and vertical levels that of Gake et al., both in our own code, with the film's dielectric constants from perturbation theory in r²SCAN, at Γ in one to three of its cells.", "known_error": "In our tests, mostly on vacancies, H and main-group guests in oxides and nitrides, a site's thermodynamic level in HSE06 moved by 0.05 eV in VASP at the same structures (root mean square), by 0.2 in a cell four times as large, and by 0.2 with 60% more starts, which moved a mean of six sites by 0.1. Most hardly moved, and a few by 1 eV or more. Those starts moved HSE06's vertical levels by 0.4 eV, and formation energies in both HSE06 and r²SCAN by 0.2, apart from two sites in Si₃N₄. Where we compared them, HSE06's gaps of such cells lay from about 1.5 eV under measured ones (SiO₂ and AlN) to about 1 over (Nb₂O₅), so whether a level near an edge is in a real film's gap isn't settled.", "check_against_measurements": "In HSE06, eleven vertical levels in amorphous oxides were 0.9 eV from measured absorption, photoemission and detrapping energies (root mean square), which misses our bar of 0.6, though an absorption also has the attraction that these leave out. The error in a change was 1.2 eV, against 2.1 for predicting none. HSE06's thermodynamic levels in two silicate glasses failed against redox potentials in melts: under 80% of pairs were in order, and changes were worse than predicting none. A melt compensates each charge and these cells don't, and the errors follow the defect's charge, by about 1 eV for each unit.", "definitions": "A level is the Fermi level at which two relaxed charges are equal in energy, whatever barrier lies between them. A vertical level keeps the atoms of its first charge, and has no attraction between electron and hole. Each method's edges are its own highest filled and lowest empty levels of the same cell with nothing added. They can be tail states, and they and the film's own traps can lie on the miscoordinated atoms that a fast quench leaves. U is the level at which a charge gains an electron less that at which it loses one. It is given only at sites where every carrier is on or beside the defect, and the spin on the As changes in both steps with no bond between anions made or broken, so its mean needn't be the difference of the mean levels. A carrier counts as spread if under about half of it lies in a sphere of 15 atoms' volume. So small a cell can't hold a shallow, hydrogen-like state. A state with no unpaired electron is spin-restricted. Each method has its own state of each charge, which is the lowest that it found, except that one with a spread carrier has to be 0.7 eV lower to count, and one with a carrier trapped elsewhere 0.5 eV. Charges that weren't tried can be lower, as the film itself can trap further carriers. A bond is any contact within 0.45 Å of the covalent radii's sum that no third atom bridges at over 80°. Formation energies have the Fermi level at the method's own valence edge, and exchange atoms with black As and Si. They leave out what the glass itself gained, where undoing the defect shows a gain. If the As held all the change, its formal valence would be the charge plus 4. An atom's spin or share is that in its Voronoi cell.", "charges_tried": ["+1", "0", "−1"], "site": "3 of 6", "place_angstrom": [0.38, 2.84, 6.69], "bonds_of_the_Si_that_was_there_in_r2scan": "O at 1.59, O at 1.60, O at 1.61, O at 1.71 Å", "the_host_cells_atoms_by_number_of_bonds_in_r2scan": {"O": {"2": 35, "3": 36, "4": 1}, "Si": {"4": 18}, "Zr": {"5": 2, "6": 12, "7": 4}}, "structure_before_relaxing_made_from_the_r2scan_host": {"lattice_angstrom": [[10.848, -0.002, -0.094], [0.002, 11.508, -0.171], [-0.094, -0.176, 11.243]], "positions_angstrom": {"O1": [0.78, 3.13, 5.16], "O2": [8.02, 4.83, 6.69], "O3": [3.99, 6.51, 6.01], "O4": [7.89, 0.67, 5.81], "O5": [2.69, 11.34, 8.39], "O6": [3.62, 6.67, 0.74], "O7": [9.21, 7.22, 9.17], "O8": [5.0, 9.96, 8.96], "O9": [8.06, 8.43, 2.76], "O10": [6.27, 6.5, 0.48], "O11": [8.39, 2.78, 8.98], "O12": [2.01, 3.77, 9.98], "O13": [9.93, 1.72, 6.6], "O14": [1.41, 6.09, 8.55], "O15": [4.26, 0.64, 5.85], "O16": [6.31, 8.15, 7.55], "O17": [3.59, 4.4, 3.79], "O18": [5.92, 10.49, 6.37], "O19": [2.33, 8.51, 7.72], "O20": [8.98, 3.4, 0.19], "O21": [10.34, 4.21, 2.33], "O22": [10.35, 4.62, 9.74], "O23": [9.97, 0.84, 4.06], "O24": [1.38, 7.99, 1.55], "O25": [10.65, 4.18, 7.25], "O26": [-0.04, 9.41, 8.21], "O27": [10.43, 7.43, 3.07], "O28": [1.72, 0.41, 10.93], "O29": [10.73, 1.99, 9.95], "O30": [5.35, 2.07, 4.16], "O31": [4.7, 7.31, 9.29], "O32": [9.02, 5.8, 1.0], "O33": [6.46, 0.85, 8.43], "O34": [1.26, 10.71, 3.89], "O35": [2.81, 1.86, 3.83], "O36": [6.04, 3.16, 10.44], "O37": [8.55, 5.71, 4.28], "O38": [10.49, 9.04, 5.04], "O39": [7.59, 8.79, 5.36], "O40": [4.85, 2.76, 1.59], "O41": [5.09, 6.25, 2.82], "O42": [9.86, 6.91, 6.44], "O43": [4.05, 2.05, 8.38], "O44": [5.1, 8.67, 1.5], "O45": [7.59, 5.12, 9.41], "O46": [1.25, 6.22, -0.11], "O47": [9.02, -0.09, 9.77], "O48": [3.81, 4.74, 8.21], "O49": [2.45, 8.43, 10.49], "O50": [1.62, 5.68, 3.09], "O51": [8.16, 10.02, 7.68], "O52": [7.44, 3.96, 2.23], "O53": [3.29, 8.52, 3.32], "O54": [0.8, 0.64, 2.0], "O55": [7.84, 10.41, 0.95], "O56": [4.06, 1.56, -0.35], "O57": [8.59, 3.05, 4.76], "O58": [6.32, 4.44, 4.81], "O59": [9.15, 1.08, 1.29], "O60": [1.45, 2.14, 7.64], "O61": [3.57, 10.86, 1.86], "O62": [10.12, 10.1, 2.32], "O63": [6.59, 1.1, 0.5], "O64": [7.26, 12.07, 2.9], "O65": [7.05, 8.5, 10.0], "O66": [6.07, 3.52, 7.81], "O67": [5.33, 10.14, 3.67], "O68": [1.95, 2.95, 1.56], "O69": [1.73, 7.52, 5.07], "O70": [9.23, 8.39, 0.35], "O71": [3.9, 3.2, 6.08], "O72": [0.03, 9.95, 10.64], "Si73": [4.3, 9.6, 2.57], "Si74": [7.0, 9.33, 6.71], "Si75": [9.64, 3.15, 10.04], "Si76": [2.3, 7.48, 0.33], "Si77": [6.91, 3.65, 9.17], "Si78": [5.07, 7.05, 1.38], "Si79": [5.72, 8.52, 9.04], "Si80": [8.79, 9.31, 1.65], "Si81": [0.07, 11.42, 3.08], "Si82": [4.45, 3.42, 7.59], "Si83": [8.87, 4.24, 1.58], "Si84": [7.67, 0.48, 1.53], "Si85": [1.13, 5.06, 9.76], "Si86": [9.09, 1.59, 5.17], "Si87": [3.94, 2.0, 4.99], "Si88": [7.89, 4.5, 5.12], "Si89": [5.47, 2.21, 0.18], "Zr90": [10.52, 0.35, 11.28], "Zr91": [8.9, 7.65, 4.44], "Zr92": [1.15, 8.77, 3.56], "Zr93": [3.38, 6.45, 4.18], "Zr94": [7.85, 6.7, 10.78], "Zr95": [2.25, 1.83, 9.44], "Zr96": [9.21, 9.27, 9.5], "Zr97": [0.13, 6.18, 1.83], "Zr98": [3.42, 6.66, 7.9], "Zr99": [1.64, 3.61, 3.38], "Zr100": [9.36, 5.58, 7.84], "Zr101": [8.28, 0.62, 8.04], "Zr102": [1.72, 9.8, 9.26], "Zr103": [4.66, 0.03, 7.9], "Zr104": [5.54, 4.06, 3.07], "Zr105": [2.9, 1.21, 1.49], "Zr106": [0.54, 8.17, 6.65], "Zr107": [6.13, 11.68, 4.51], "As108": [0.38, 2.84, 6.69]}}, "gap_in_hse06_ev": 5.61, "gap_in_r2scan_ev": 4.39, "levels": [{"charges": "+1/0", "above_valence_edge_in_hse06_ev": 4.08, "below_conduction_edge_in_hse06_ev": 1.53, "above_valence_edge_in_r2scan_ev": 3.12}, {"charges": "0/−1", "above_valence_edge_in_hse06_ev": 1.74, "below_conduction_edge_in_hse06_ev": 3.86, "above_valence_edge_in_r2scan_ev": 0.92}, {"charges": "+1/−1", "above_valence_edge_in_hse06_ev": 2.91, "below_conduction_edge_in_hse06_ev": 2.7, "above_valence_edge_in_r2scan_ev": 2.02}], "vertical_levels": [{"from_charge": "0", "to_charge": "+1", "above_valence_edge_in_hse06_ev": 0.91, "below_conduction_edge_in_hse06_ev": 4.7}, {"from_charge": "0", "to_charge": "−1", "above_valence_edge_in_hse06_ev": 4.26, "below_conduction_edge_in_hse06_ev": 1.35}, {"from_charge": "−1", "to_charge": "0", "above_valence_edge_in_hse06_ev": 0.39, "below_conduction_edge_in_hse06_ev": 5.21}], "u_by_charge_in_hse06_ev": {"0": -2.33}, "states_in_hse06": [{"charge": "+1", "unpaired_electrons": 0, "lowest_of_the_charges_tried_at_fermi_levels": "below 2.91 eV", "formation_energy_in_r2scan_ev": 3.15, "correction_included_in_hse06_ev": 0.25, "bonds_of_the_added_As": "O at 1.64, O at 1.64, O at 1.65, O at 1.75 Å", "unpaired_electrons_tried_in_either_method": [0], "starts": {"HSE06": 2, "r²SCAN": 13}, "largest_force_ev_per_angstrom": 0.014, "relaxed_positions_of_atoms_that_moved_over_0.15_angstrom": {"O55": [7.71, 10.41, 1.06], "O60": [1.52, 2.01, 7.58]}}, {"charge": "0", "unpaired_electrons": 1, "carriers": "on or beside the defect", "formation_energy_in_r2scan_ev": 6.26, "bonds_of_the_added_As": "O at 1.69, O at 1.69, O at 1.72 Å", "atoms_with_most_spin": [{"atom": "As108", "spin": 0.41}, {"atom": "O1", "spin": 0.21, "from_the_added_atom_angstrom": 1.7, "bonds": "As at 1.72, Zr at 2.12 Å"}, {"atom": "O13", "spin": 0.13, "from_the_added_atom_angstrom": 2.4, "bonds": "Si at 1.64, Zr at 2.11 Å"}], "other_minima": [{"uncorrected_energy_over_this_in_hse06_ev": 0.22, "unpaired_electrons": 1}, {"uncorrected_energy_over_this_in_hse06_ev": 0.35, "unpaired_electrons": 1}], "unpaired_electrons_tried_in_either_method": [1], "starts": {"HSE06": 3, "r²SCAN": 15}, "largest_force_ev_per_angstrom": 0.027, "relaxed_positions_of_atoms_that_moved_over_0.15_angstrom": {"O1": [1.08, 4.25, 5.36], "O4": [7.72, 0.72, 5.71], "O9": [8.04, 8.26, 2.75], "O13": [9.8, 1.31, 6.75], "O20": [9.15, 3.33, 0.22], "O25": [10.48, 4.02, 7.43], "O28": [1.64, 0.36, 10.81], "O30": [4.95, 2.05, 4.02], "O35": [2.34, 2.07, 4.47], "O40": [5.02, 3.05, 1.48], "O48": [3.87, 4.78, 8.35], "O50": [1.75, 5.76, 2.95], "O54": [0.66, 0.55, 1.89], "O55": [7.54, 10.35, 1.19], "O57": [8.89, 3.06, 4.97], "O58": [6.47, 4.1, 4.81], "O59": [9.01, 0.91, 1.22], "O60": [1.65, 2.37, 7.52], "O62": [9.95, 10.07, 2.36], "O63": [6.44, 1.04, 0.47], "O64": [7.09, 12.3, 2.89], "O68": [2.16, 2.74, 1.77], "O70": [9.1, 8.49, 0.33], "O71": [4.04, 3.33, 6.17], "Si80": [8.63, 9.29, 1.7], "Si84": [7.5, 0.46, 1.55], "Si86": [9.1, 1.49, 5.28], "Si87": [3.77, 2.11, 5.16], "Zr90": [10.37, 0.34, 11.17], "Zr105": [2.71, 0.96, 1.3], "Zr107": [5.98, 11.82, 4.47], "As108": [0.52, 3.06, 6.46]}}, {"charge": "−1", "unpaired_electrons": 0, "carriers": "on or beside the defect", "lowest_of_the_charges_tried_at_fermi_levels": "above 2.91 eV", "formation_energy_in_r2scan_ev": 7.19, "correction_included_in_hse06_ev": 0.01, "bonds_of_the_added_As": "O at 1.71, O at 1.73, O at 1.91 Å", "other_minima": [{"uncorrected_energy_over_this_in_hse06_ev": 0.94, "unpaired_electrons": 0}], "unpaired_electrons_tried_in_either_method": [0, 2], "starts": {"HSE06": 2, "r²SCAN": 34}, "largest_force_ev_per_angstrom": 0.027, "relaxed_positions_of_atoms_that_moved_over_0.15_angstrom": {"O2": [8.41, 4.53, 6.71], "O12": [1.83, 3.79, 9.7], "O14": [2.5, 6.32, 9.69], "O16": [6.46, 8.2, 7.5], "O19": [2.36, 8.36, 7.78], "O22": [10.26, 4.53, 9.51], "O24": [1.45, 7.81, 1.48], "O25": [11.48, 5.97, 8.03], "O26": [-0.01, 9.24, 8.2], "O31": [4.97, 7.33, 9.29], "O34": [1.27, 10.59, 3.8], "O38": [10.59, 8.88, 5.06], "O39": [7.67, 8.92, 5.26], "O40": [4.91, 2.9, 1.63], "O42": [9.65, 6.97, 6.45], "O46": [0.92, 6.17, -0.15], "O48": [3.72, 4.75, 8.05], "O49": [2.45, 8.61, 10.65], "O55": [7.69, 10.4, 1.06], "O57": [8.69, 2.98, 4.64], "O58": [6.46, 4.37, 4.89], "O60": [1.46, 1.94, 7.56], "O65": [7.14, 8.65, 9.99], "Si76": [2.3, 7.3, 0.04], "Si79": [5.88, 8.61, 8.99], "Si85": [1.18, 5.27, 9.57], "Si88": [8.04, 4.42, 5.13], "Zr98": [3.66, 6.72, 7.98], "Zr100": [9.36, 5.7, 7.95], "Zr106": [0.57, 7.92, 6.7], "As108": [0.34, 3.04, 6.88]}}]}